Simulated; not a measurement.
{"series": "Be in place of Si at the dislocations of 3C-SiC", "what_changes": "the dislocation", "about": "These values are gathered from the members' own records, and the series may have further members that aren't given here. A pair of members is compared in the methods that have both. The methods disagree on it if two put it in opposite orders, each by more than any stated margin, and it's otherwise too close to tell if one is within that margin. Signs are counted likewise. A percentage is null where the mean size is within the margin. Agreement between methods doesn't show that they're right.", "quantities": [{"quantity": "the binding energy at the best place found, with the Fermi level at mid-gap unless a note says otherwise, in eV (positive for attraction)", "methods_and_checks": ["Plane-wave PAW DFT, on periodic arrays of dislocations 1 to 4 nm apart. r²SCAN relaxed the structures, and the other methods are single points. This kind of calculation missed its small check against measurements. In Si, r²SCAN binds neutral O 44% and neutral B 90% more strongly than measured, and neutral Au 53% more weakly, though measurements average over sites. A weaker check of sites, mostly against images of nitride alloys, passed with 9 of 10: in eight cases in GaN, AlN and diamond (four from one experiment) r²SCAN puts the solute on the observed side of the core, as its size alone would, and in GaN it picks the dislocation that gathers more Al, but not the one that gathers more Mg. Binding energies in other hosts, and the charge levels, are unchecked."], "members": [{"member": "90° Shockley partial (C core; double period)", "note": "Its charge is 0 at the core and −1 in the perfect crystal.", "r²SCAN": 1.07, "HSE06": 1.27, "dielectric-dependent r²SCAN hybrid": 1.13}, {"member": "90° Shockley partial (Si core; double period)", "note": "Its charge is 0 at the core and −1 in the perfect crystal.", "r²SCAN": 2.82, "HSE06": 3.06, "dielectric-dependent r²SCAN hybrid": 2.94}, {"member": "30° Shockley partial (C core)", "note": "Its charge is −1 at the core and −1 in the perfect crystal.", "r²SCAN": 0.94, "HSE06": 1.01, "dielectric-dependent r²SCAN hybrid": 1.03}, {"member": "30° Shockley partial (Si core)", "note": "Its charge is 0 at the core and −1 in the perfect crystal.", "r²SCAN": 2.93, "HSE06": 3.16, "dielectric-dependent r²SCAN hybrid": 3.08}, {"member": "Lomer edge dislocation (C core)", "note": "Its charge is 0 at the core and −1 in the perfect crystal. Its record lists doubts.", "r²SCAN": 1.06, "HSE06": 1.12, "dielectric-dependent r²SCAN hybrid": 0.97}, {"member": "Lomer edge dislocation (Si core)", "note": "Its charge is 0 at the core and −1 in the perfect crystal. Its record lists doubts.", "r²SCAN": 1.36, "HSE06": 1.63, "dielectric-dependent r²SCAN hybrid": 1.48}, {"member": "perfect screw dislocation (glide set)", "note": "Its charge is 0 at the core and −1 in the perfect crystal.", "r²SCAN": 1.98, "HSE06": 2.28, "dielectric-dependent r²SCAN hybrid": 2.15}], "agreement": {"margin": 0.03, "all methods": {"on_each_member's_sign": {"agree": 7, "disagree": 0}, "on_each_pair's_order": {"agree": 19, "disagree": 1, "too_close_to_tell": 1}}, "HSE06 against r²SCAN": {"on_each_member's_sign": {"agree": 7, "disagree": 0}, "on_each_pair's_order": {"agree": 20, "disagree": 0, "too_close_to_tell": 1}, "mean_difference": 0.196, "mean_absolute_difference_as_percent_of_the_mean_size": 11.3, "mean_absolute_difference_in_changes_between_members_as_percent_of_their_mean_size": 11.2}, "dielectric-dependent r²SCAN hybrid against r²SCAN": {"on_each_member's_sign": {"agree": 7, "disagree": 0}, "on_each_pair's_order": {"agree": 19, "disagree": 1, "too_close_to_tell": 1}, "mean_difference": 0.0886, "mean_absolute_difference_as_percent_of_the_mean_size": 6.6, "mean_absolute_difference_in_changes_between_members_as_percent_of_their_mean_size": 9.5}}}]}